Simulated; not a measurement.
{"formula": "NaCd2InO4", "space_group": "I-42m", "property": "band gap", "method": {"name": "HSE06, without phonons or spin–orbit coupling, but for the values that name the coupling", "program": "dft", "known_error": "In our tests on 31 oxides and halides of Zn, Cd, Ga, In, Ge, Sn or Sb, HSE06's gap was nearly always narrower than the measured one, by 0.55 eV on average."}, "values": {"band_gap_eV": 1.98, "gap_type": "direct", "valence_top_at": "Γ", "conduction_bottom_at": "Γ", "least_direct_gap_eV": 1.98, "band_gap_with_spin_orbit_eV": 1.97}, "structure": {"cell": {"a": 5.146, "c": 9.674}, "sites": [["Na", "2a", 0, 0, 0], ["Cd", "4d", 0, 0.5, 0.25], ["In", "2b", 0, 0, 0.5], ["O", "8i", 0.2313, 0.2313, 0.3765]], "relaxed_in": "r²SCAN", "starting_structure": "a calculated one from the Alexandria database"}, "ground_state": {"method": "r²SCAN", "program": "dft", "energy_above_hull_meV_per_atom": 135, "band_gap_eV": 1.02, "magnetic_order": "none"}, "notes_on_the_results": {"notes": ["The gap with spin–orbit coupling is HSE06's, less the 0.01 eV that the coupling takes from the gap in r²SCAN on this structure."]}, "run_times": {"this_property": ["HSE06 single point with band energies (8 atoms, 147 k-points, bands at 4 k-points): 37 s on 16 vCPUs (Intel Xeon).", "r²SCAN+SOC single point with band energies (8 atoms, 75 k-points, with a search for the band edges over many further k-points): 16 s on 16 vCPUs (Intel Xeon).", "Together these used 14 vCPU-minutes.", "Of these, the runs added for a study of the band edges with spin–orbit coupling (methods run: r²SCAN+SOC) used 4.3 vCPU-minutes.", "A calculation may also rest on runs that weren't added for it."]}}